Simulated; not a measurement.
{"formula": "C8H6FKO3", "space_group": "P2_1/c", "property": "orbital make-up of the electronic states", "method": {"name": "r²SCAN+rVV10, with Löwdin's projections of the states", "program": "our DFT code", "known_error": "In our tests on 61 crystals, our DFT code and VASP agreed within 0.05 eV on a centre and 1 point on a share nine times in ten, but another choice of orbitals often changes a share by 10 to 60% of itself, and typically moves a centre by 0.1 eV, or by 0.3 for an early metal's d and 0.7 for a metal's p."}, "notes": ["Our DFT code projects the states on free atoms' orbitals, made orthogonal by Löwdin's method, and our own script averages over energy, so counts and shares are approximate.", "A shell's centre is the mean energy of the middle 80% of its filled states, over all its element's atoms, and its marks are the means around their 10% and 90% points. Its count includes its share of the bonds, so a formally empty shell has one too.", "What a shell has below the lowest energy that is counted, as in the 2s bands of N, O and F, is left out, so its count can be short.", "Energies are from the valence-band top, and states are counted down to −12 eV, or −17 for K 3p. A shell may have gaps between its marks, so its centre is a mean and needn't be a level. Weight in a distant band can pull a mark far out, and the centre too.", "The shares of the highest filled and the lowest empty state are means over any states that are degenerate with them. Those within 0.3 eV can differ, since a flatter band nearby can outweigh that state.", "The rest of the states lies in shells that aren't named, such as most elements' outer s, or in no orbital, as between the atoms. Most metals' empty p shells aren't projected on, so their neighbours' counts and shares take in part of that weight.", "The remaining notes are on the crystal's structure and ground state.", "The gap in r²SCAN+rVV10 is typically 20 to 30% too narrow, by our tests."], "structure": {"cell": {"a": 17.627, "b": 6.784, "c": 6.664, "beta": 92.54}, "sites": [["K", "4e", 0.0643, 0.0147, 0.2422], ["H", "4e", 0.1973, 0.7382, 0.1444], ["H", "4e", 0.2337, 0.5312, 0.2802], ["H", "4e", 0.2491, 0.1839, 0.1575], ["H", "4e", 0.3262, 0.6894, 0.1466], ["H", "4e", 0.3802, 0.1796, 0.0261], ["H", "4e", 0.4544, 0.6957, 0.0107], ["C", "4e", 0.1132, 0.5271, 0.2276], ["C", "4e", 0.1925, 0.5784, 0.1612], ["C", "4e", 0.2796, 0.0008, 0.4114], ["C", "4e", 0.2946, 0.1027, 0.2352], ["C", "4e", 0.3367, 0.6078, 0.0114], ["C", "4e", 0.3672, 0.101, 0.1619], ["C", "4e", 0.4092, 0.6112, 0.937], ["C", "4e", 0.4233, -0.0052, 0.2662], ["O", "4e", 0.0768, 0.1081, 0.6387], ["O", "4e", 0.091, 0.6281, 0.3725], ["O", "4e", 0.2074, 0.0173, 0.4768], ["F", "4e", 0.4943, -0.0086, 0.1972]], "relaxed_in": "r²SCAN+rVV10", "starting_structure": "a measured one from the Crystallography Open Database"}, "values": {"filled_shells": {"K 3p": {"electrons_per_atom": 6.0, "centre_eV": -11.5, "lower_mark_eV": -11.6, "upper_mark_eV": -11.4}, "H 1s": {"electrons_per_atom": 0.7, "centre_eV": -5.75, "lower_mark_eV": -9.5, "upper_mark_eV": -2.8}, "C 2p": {"electrons_per_atom": 2.6, "centre_eV": -5.11, "lower_mark_eV": -9.3, "upper_mark_eV": -0.9}, "O 2p": {"electrons_per_atom": 4.6, "centre_eV": -3.28, "lower_mark_eV": -7.5, "upper_mark_eV": -0.6}, "F 2p": {"electrons_per_atom": 5.2, "centre_eV": -5.77, "lower_mark_eV": -8.9, "upper_mark_eV": -3.0}}, "shares_within_0.3_eV_of_the_valence_band_top_percent": {"C 2p": 66, "O 2p": 23, "F 2p": 7, "H 1s": 3, "the rest": 1}, "shares_within_0.3_eV_of_the_conduction_band_bottom_percent": {"C 2p": 89, "H 1s": 2, "O 2p": 1, "the rest": 8}, "shares_of_the_highest_filled_state_percent": {"C 2p": 67, "O 2p": 22, "F 2p": 8, "H 1s": 3, "the rest": 1}, "shares_of_the_lowest_empty_state_percent": {"C 2p": 87, "H 1s": 3, "O 2p": 1, "the rest": 8}}, "ground_state": {"method": "r²SCAN+rVV10", "program": "our DFT code", "energy_above_hull_meV_per_atom": 255, "magnetic_order": "none"}, "notes_on_the_results": {"notes": ["The highest energy at which K 3p holds most of the states is −11.35 eV, and the next band begins 0.45 eV above that.", "The remaining notes are on the crystal's structure and ground state.", "Its volume ends 5% smaller than in the measured structure from which it began. The calculation leaves out thermal and zero-point expansion."]}, "run_times": {"this_property": ["Our DFT code, r²SCAN+rVV10 single point with density of states (76 atoms, 48 k-points, 288-point k-mesh for the density of states): 3.0 min on 16 vCPUs (AMD EPYC)."]}}